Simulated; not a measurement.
{"formula": "Ag3Zn2F8", "space_group": "C2/m", "property": "lattice thermal conductivity", "of": {"temperature_K": 300}, "method": {"name": "harmonic phonons by finite displacements in r²SCAN", "program": "Our DFT code for the forces and phonopy 4.13 for the interpolation, with our own scripts for the force constants and sums", "known_error": "In our tests of r²SCAN, 11 of 136 crystals with a measured structure had an imaginary mode, and in 7 crystals whose lowest mode was at 20i to 73i cm⁻¹, VASP's lay within 9 cm⁻¹ of it."}, "notes": ["Wavevectors q are in the reciprocal axes of the conventional cell.", "The remaining notes are on the crystal's structure and ground state.", "r²SCAN can choose the wrong magnetic order, or give one to a crystal that really has none."], "caution": "Some of these results are doubtful; see the notes after them.", "values": {"conductivity_W_per_m_K": null}, "structure": {"cell": {"a": 12.191, "b": 6.434, "c": 5.227, "beta": 113.53}, "sites": [["Ag", "2a", 0, 0, 0], ["Ag", "4h", 0, 0.2364, 0.5], ["Zn", "4i", 0.2628, 0, 0.9924], ["F", "4i", 0.1441, 0, 0.5921], ["F", "4i", 0.3774, 0, 0.3963], ["F", "8j", 0.1538, 0.2348, 0.0482]], "relaxed_in": "r²SCAN", "starting_structure": "a calculated one from the Alexandria database"}, "ground_state": {"method": "r²SCAN", "program": "our DFT code", "energy_above_hull_meV_per_atom": 93, "magnetic_order": "ferromagnetic", "kind_of_order_is_decided_in_this_method": false}, "notes_on_the_results": {"notes": ["No conductivity was calculated, since the Boltzmann equation needs every phonon to be real.", "With so small a gap the electrons are smeared by 0.15 eV, as a metal's are, which can put some of them across it.", "There are imaginary modes at 3 of the 6 wavevectors that were calculated. The lowest calculated mode is 16i cm⁻¹ at the zone-boundary point q = (1, 0, 0). It has 87% of its kinetic energy on Ag and 12% on F. Ag moves furthest. So the crystal would probably distort at 0 K, unless zero-point motion prevents it. Heat can make such a structure stable, which harmonic phonons can't show.", "The remaining notes are on the crystal's structure and ground state.", "The magnetic order is undecided, since the lowest states are too close to rank with confidence.", "Without a U, the gap in r²SCAN of a compound with moments on an open d shell can be several times too narrow."]}, "run_times": {"this_property": ["Our DFT code, r²SCAN single point, 174 runs (spin-polarised): from 16 s (13 atoms, 240 k-points) to 7.1 min (26 atoms, 256 k-points) on 16 vCPUs, summing to 7.0 h.", "phonopy, phonon spectrum and thermal properties from given force constants (13 atoms): 2 s on 4 vCPUs (Intel Xeon).", "phonopy, phonon density of states from given force constants (13 atoms): 2 s on 4 vCPUs (Intel Xeon).", "Together these used 112 vCPU-hours."]}}